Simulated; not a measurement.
{"formula": "BaSrMgCl6", "space_group": "P-31c", "property": "Bader charges", "method": {"name": "r²SCAN+rVV10, with Bader's analysis of the density", "program": "our DFT code", "known_error": "In our tests on over 100 crystals, our DFT code's and VASP's mean charges of an element differed by 0.01 e in the median, and by about 0.3 e at most, in perchlorates, where our DFT code's match a calculation with all the electrons."}, "notes": ["A Bader charge is not an oxidation state: in a salt it's usually smaller, and in an alloy it also counts how the atoms share the space.", "Our own script averages the atoms' charges, and gives any maximum of the density on a bond between two like atoms of a non-metal or metalloid to those atoms.", "The remaining notes are on the crystal's structure and ground state.", "The gap of a halide in r²SCAN+rVV10 is typically 25 to 35% too narrow, by our tests."], "values": {"mean_charges_e": {"Ba": 1.65, "Sr": 1.63, "Mg": 1.75, "Cl": -0.84}, "mean_basin_volumes_Å3": {"Ba": 28.2, "Sr": 18.8, "Mg": 5.5, "Cl": 35.7}}, "structure": {"cell": {"a": 7.034, "c": 12.682}, "sites": [["Ba", "2b", 0, 0, 0], ["Sr", "2c", "1/3", "2/3", 0.25], ["Mg", "2d", "2/3", "1/3", 0.25], ["Cl", "12i", 0.0384, 0.3798, 0.6347]], "relaxed_in": "r²SCAN+rVV10", "starting_structure": "a calculated one from the Alexandria database"}, "ground_state": {"method": "r²SCAN+rVV10", "program": "our DFT code", "energy_above_hull_meV_per_atom": 82, "magnetic_order": "none"}, "run_times": {"this_property": ["Our DFT code, r²SCAN+rVV10 single point with Bader charges (18 atoms, 75 k-points): 61 s on 4 vCPUs (Intel Xeon)."]}}